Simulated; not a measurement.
{"formula": "Ca3SnCl8", "space_group": "R-3m", "property": "Mössbauer parameters", "of": {"nucleus": "119Sn"}, "method": {"name": "r²SCAN+rVV10", "program": "dft", "known_error": "In our tests its isomer shifts missed 27 measured ones by 0.12 mm/s on average, and its splittings were typically a quarter off, and too large for tin(II)."}, "notes": ["The parameters are for atoms at rest. Velocities are for the γ ray of 23.87 keV. The splitting has the sign of eQVzz, for the excited level's tabulated quadrupole moment Q of −132 mb (Stone, IAEA, INDC(NDS)-0833, 2021).", "The isomer shift is against CaSnO₃ or SnO₂, from the density at the nucleus by a straight line that is fitted to the measured shifts of 27 sites. How well it ranks similar crystals hasn't been tested.", "Spin–orbit coupling is left out, which can move the gradients at and beside Sn. In our tests it moved some heavy elements' by next to nothing, and Bi's in Bi₂Se₃ by over half.", "The remaining notes are on the crystal's structure and ground state.", "The gap of a halide in r²SCAN+rVV10 is typically 25 to 35% too narrow, by our tests."], "values": {"sites": {"Sn": {"isomer_shift_mm_per_s": 4.39, "quadrupole_splitting_mm_per_s": -0.38, "Vzz_1e21_V_per_m2": 4.57, "asymmetry": 0, "Vzz_axis": "along c"}}}, "structure": {"cell": {"a": 8.319, "c": 16.659}, "sites": [["Ca", "9d", 0.5, 0, 0.5], ["Sn", "3b", 0, 0, 0.5], ["Cl", "6c", 0, 0, 0.2492], ["Cl", "18h", 0.1615, 0.8385, 0.0835]], "relaxed_in": "r²SCAN+rVV10", "starting_structure": "a calculated one from the Alexandria database"}, "ground_state": {"method": "r²SCAN+rVV10", "program": "dft", "energy_above_hull_meV_per_atom": 41, "magnetic_order": "none"}, "notes_on_the_results": {"notes": ["By Löwdin's projections, Sn's valence shell holds 1.96 s and 1.29 p electrons, of which the p orbital along the axis of Vzz holds 0.39 electrons, and the two across it 0.45 each on average. These counts move charge from anions to cations, so they compare only between sites with like neighbours, and to about 0.03 electron. In our tests an imbalance of under 0.2 electron followed the gradient poorly. In a few test crystals an s electron was worth about +3.6 mm/s of shift, and a p electron −0.4."]}, "run_times": {"this_property": ["r²SCAN+rVV10 single point with electric field gradients (12 atoms, 5×5×5 k-mesh): 11 s on 4 vCPUs (Intel Xeon).", "r²SCAN+rVV10 single point (12 atoms, 5×5×5 k-mesh): 34 s on 4 vCPUs (Intel Xeon).", "Together these used 3.0 vCPU-minutes."]}}